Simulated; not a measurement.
{"reaction": "HfCl3(OtBu) → HfCl2(OtBu) + Cl", "what": "Loss of Cl from (tert-butoxo)trichlorohafnium as a radical, in the gas", "ligands": {"OtBu": "tert-butoxo"}, "about": "Each species is calculated as one uncharged molecule in vacuum, in its lowest form found, whatever its form in a real solid, liquid or vapour. Molecules are chosen to fill series, and some have never been made.", "series": ["Loss of Cl from MCl3(OtBu) as a radical, in the gas", "Loss of X from Hf(OtBu)X3 as a radical, in the gas", "Loss of Cl from HfCl3Z as a radical, in the gas"], "method": {"program": "The DFT code, in Gaussian basis sets, with all electrons and scalar relativity (X2C).", "structures": "Shapes, conformers and spins were searched with the learned potential OrbMol-v2. The lowest few of each spin were then relaxed in PBE0-D3(BJ), which also gave the harmonic vibrations. That used x2c-TZVPPall on C and H, and the energies' basis on other atoms.", "energies": "Single points on those structures, each with a search for lower electronic states, in x2c-TZVPPall (quadruple zeta from K on) with added diffuse functions, and with no counterpoise correction. Open shells are unrestricted, and so is a singlet where that lowers it. Each species has the spin that is lowest in ωB97M-V, which is the main method. ωB97M(2) is a double hybrid. Its second-order term can fail badly for a partly filled d shell, above all in the first row.", "CCSD(T)": "On restricted Hartree–Fock orbitals, in x2c-TZVPPall, plus MP2's change on going to x2c-QZVPPall with added diffuse functions. Hf to Hg instead have cc-pwCVTZ-PP and cc-pwCVQZ-PP, with core potentials. The valence is correlated, with any shells just under it, and the rest is frozen. It isn't extrapolated to a complete basis.", "thermal_terms": "An ideal gas at 1 bar, of rigid rotors with PBE0-D3(BJ)'s unscaled harmonic vibrations. The entropy of modes under about 100 cm⁻¹ is damped by Grimme's formula. Only one conformer counts, so entropies and free energies of floppy molecules are rough. All the methods share these terms, and the spin–orbit shift.", "charges_and_bond_orders": "Intrinsic charges and spin populations come from the DFT code's own form of intrinsic atomic orbitals, and bond orders are Wiberg–Mayer indices in similar orbitals.", "spin_orbit_coupling": "Its shift is that of self-consistent two-component PBE0, in a triple-zeta basis with spin–orbit core potentials on heavy atoms. A light degenerate radical has its first-order lowering instead, and a free F, Cl or Br atom has its hydride's shift plus that lowering (an atom's from the DFT code's built-in PBE atom)."}, "check_against_measurements": "This reaction counts as unchecked, as the check had too few cases like it. On 30 measured transition metals' bond enthalpies (nearly all to F, Cl or methyl, and none of them to Zr or Hf), ωB97M-V is off by a mean of 18 kJ/mol (4.8%), and passes the marks that were set beforehand.", "check_of_the_search": "Of 139 random reactions that were searched again, with 2.5 times the effort and other random starts, 0 of 263 species and 2 of 32 saddles came out over 4 kJ/mol lower. The largest fall in a barrier was 41 kJ/mol (13%). The reaction enthalpies moved by a mean of 0.1 kJ/mol (0.04%). That leaves out 1 whose repeat hadn't ended.", "products_less_reactants": {"enthalpy_at_298_K_kJ_per_mol": {"ωB97M-V": 513.5, "PBE0-D3(BJ)": 507.4, "r²SCAN-D4": 511.6, "ωB97M(2)": 510.8, "CCSD(T)": 510.1}, "agreement": "The 5 values agree on its sign. They span 6 kJ/mol, or 1% of ωB97M-V's.", "its_parts_kJ_per_mol": {"ωB97M-V electronic energy": 519.7, "spin–orbit shift": -3.9, "PBE0-D3(BJ) zero-point energy": -4.2, "heating to 298 K": 1.9}, "PBE0-D3(BJ)_entropy_at_298_K_J_per_mol_K": 148, "ωB97M-V_Gibbs_energy_at_1_bar_kJ_per_mol": {"298 K": 469, "500 K": 439, "700 K": 409}, "D3(BJ)_dispersion's_part_of_PBE0's_value_kJ_per_mol": 8.7}, "the_broken_bond_in_PBE0-D3(BJ)": {"ligand": "Cl", "distances_Å": {"Hf–Cl": 2.329}, "bond_order": 0.99, "relaxed_force_constant_N_per_m": 241, "ligand's_intrinsic_charge_e": -0.36, "ligand's_Bader_charge_e": -0.65, "electronic_energy_to_part_the_unrelaxed_fragments_kJ_per_mol": 538, "their_relaxation_afterwards_kJ_per_mol": {"the rest": -25, "the ligand": 0}}, "ceilings_on_the_rate": {"method": "A rough ceiling, as no path was searched: the equilibrium constant, times the rate at which the two products would rejoin if every collision of hard spheres 5 Å across did so, and at most kT/h. A barrier to rejoining, a change of spin or the need to line up makes the real rate lower, perhaps by powers of ten. It's the forward rate alone, in the high-pressure limit, so a small molecule at a reactor's pressure can be far slower, and a surface far faster. The rates aren't checked against measurements, and an error of 10 kJ/mol changes one 8-fold at 300 °C. The methods share their entropies, whose error can be tenfold too, and isn't in the spread.", "200 °C": {"log10_of_the_rate_per_s": {"ωB97M-V": -39.1, "PBE0-D3(BJ)": -38.4, "r²SCAN-D4": -38.8, "ωB97M(2)": -38.8, "CCSD(T)": -38.7}, "spread_across_methods_in_powers_of_ten": 0.7, "in_ωB97M-V": {"set_by": "the products' parting", "ΔH_kJ_per_mol": 513, "log10_of_the_prefactor_of_exp(−ΔH/RT)_per_s": 17.6}}, "300 °C": {"log10_of_the_rate_per_s": {"ωB97M-V": -29.2, "PBE0-D3(BJ)": -28.6, "r²SCAN-D4": -29.0, "ωB97M(2)": -29.0, "CCSD(T)": -28.9}, "spread_across_methods_in_powers_of_ten": 0.6, "in_ωB97M-V": {"set_by": "the products' parting", "ΔH_kJ_per_mol": 513, "log10_of_the_prefactor_of_exp(−ΔH/RT)_per_s": 17.6}}, "400 °C": {"log10_of_the_rate_per_s": {"ωB97M-V": -22.3, "PBE0-D3(BJ)": -21.8, "r²SCAN-D4": -22.1, "ωB97M(2)": -22.1, "CCSD(T)": -22.0}, "spread_across_methods_in_powers_of_ten": 0.5, "in_ωB97M-V": {"set_by": "the products' parting", "ΔH_kJ_per_mol": 513, "log10_of_the_prefactor_of_exp(−ΔH/RT)_per_s": 17.5}}}, "species": [{"species": "HfCl3(OtBu)", "name": "(tert-butoxo)trichlorohafnium", "formula": "C4H9Cl3HfO", "spin": "singlet", "starts_relaxed": {"by the learned potential": 24, "by DFT, until clearly higher": 2}, "in_PBE0-D3(BJ)": {"bonds_to_the_centre": [{"ligand": "Cl", "count": 3, "distances_Å": {"Hf–Cl": 2.328}, "bond_order": 1.0, "relaxed_force_constant_N_per_m": 241, "ligand's_intrinsic_charge_e": -0.36}, {"ligand": "OtBu", "count": 1, "distances_Å": {"Hf–O": 1.855}, "bond_order": 1.19, "relaxed_force_constant_N_per_m": 505, "ligand's_intrinsic_charge_e": -0.22}], "angles_degrees": {"Cl–Hf–Cl": [111], "Cl–Hf–O": [108]}, "centre's_charge_e": {"intrinsic": 1.31, "Bader": 2.49}, "dipole_moment_D": 3.78, "highest_filled_level_eV": -8.9, "orbital_gap_eV": 7.72, "zero_point_energy_kJ_per_mol": 339.1, "entropy_at_298_K_J_per_mol_K": 492, "strongest_harmonic_infrared_bands_[cm⁻¹,km/mol]": [[382, 165], [1090, 396], [1215, 275], [1395, 49], [3143, 102]], "atoms_Å": "Hf 0.000 0.000 0.000; Cl 0.903 -1.821 -1.135; Cl -2.192 -0.441 0.649; Cl 1.312 0.553 1.843; C 0.723 2.097 -3.317; C -0.008 2.546 -2.064; C -1.454 2.902 -2.365; C 0.714 3.697 -1.385; O -0.016 1.450 -1.157; H 0.218 1.241 -3.767; H 1.748 1.809 -3.079; H 0.751 2.905 -4.049; H -1.978 3.178 -1.449; H -1.500 3.744 -3.057; H -1.970 2.054 -2.817; H 1.736 3.411 -1.133; H 0.198 3.984 -0.468; H 0.751 4.563 -2.048"}}, {"species": "HfCl2(OtBu)", "name": "(tert-butoxo)dichlorohafnium", "formula": "C4H9Cl2HfO", "spin": "doublet", "⟨S²⟩_in_ωB97M-V": 0.751, "starts_relaxed": {"by the learned potential": 32, "by DFT, until clearly higher": 1}, "in_PBE0-D3(BJ)": {"bonds_to_the_centre": [{"ligand": "Cl", "count": 2, "distances_Å": {"Hf–Cl": 2.336}, "bond_order": 0.97, "relaxed_force_constant_N_per_m": 228, "ligand's_intrinsic_charge_e": -0.4}, {"ligand": "OtBu", "count": 1, "distances_Å": {"Hf–O": 1.863}, "bond_order": 1.18, "relaxed_force_constant_N_per_m": 481, "ligand's_intrinsic_charge_e": -0.25}], "angles_degrees": {"Cl–Hf–Cl": [126], "Cl–Hf–O": [117]}, "centre's_charge_e": {"intrinsic": 1.04, "Bader": 1.98}, "centre's_intrinsic_spin_population": 1.05, "dipole_moment_D": 3.59, "highest_filled_level_eV": -5.44, "orbital_gap_eV": 3.46, "zero_point_energy_kJ_per_mol": 334.9, "entropy_at_298_K_J_per_mol_K": 475, "strongest_harmonic_infrared_bands_[cm⁻¹,km/mol]": [[377, 90], [1087, 342], [1220, 274], [1393, 51], [3141, 108]], "atoms_Å": "Hf 0.000 0.000 0.000; Cl -1.247 -1.676 1.046; Cl -0.314 2.299 0.272; C 2.023 -2.338 -2.559; C 2.391 -0.961 -2.033; C 2.472 0.054 -3.161; C 3.689 -1.006 -1.244; O 1.363 -0.544 -1.147; H 2.791 -2.700 -3.245; H 1.931 -3.048 -1.737; H 1.073 -2.300 -3.094; H 1.523 0.102 -3.698; H 3.255 -0.224 -3.868; H 2.699 1.046 -2.766; H 4.513 -1.322 -1.886; H 3.924 -0.020 -0.841; H 3.607 -1.711 -0.416"}}, {"species": "Cl", "name": "chlorine atom", "formula": "Cl", "smiles": "[Cl]", "spin": "doublet", "⟨S²⟩_in_ωB97M-V": 0.752}], "run_times": ["search over shapes, conformers and spins, with the learned potential OrbMol-v2, 2 runs (17 to 18 atoms): 79 to 87 s each on 4 vCPUs (AMD EPYC).", "PBE0-D3(BJ) relaxations and vibrations, in the DFT code, 2 runs (17 to 18 atoms): 519 to 584 s each on 8 vCPUs (AMD EPYC).", "single points in four functionals, with PBE0's charges and bond orders, in the DFT code, 2 runs (17 to 18 atoms): 199 to 318 s each on 8 vCPUs (AMD EPYC).", "PBE0-D3(BJ) relaxations and vibrations, in the DFT code (1 atoms): 5 s on 4 vCPUs (Intel Xeon).", "single points in four functionals, with PBE0's charges and bond orders, in the DFT code (1 atoms): 7 s on 4 vCPUs (Intel Xeon).", "PBE0 single points without and with spin–orbit coupling, in the DFT code, 2 runs (17 to 18 atoms): 23 to 105 s each on 8 vCPUs (AMD EPYC).", "CCSD(T) in a triple-zeta basis, and MP2 in a quadruple-zeta one, in the DFT code (18 atoms): 511 s on 32 vCPUs (AMD EPYC).", "CCSD(T) in a triple-zeta basis, and MP2 in a quadruple-zeta one, in the DFT code (17 atoms): 61 s on one H100.", "PBE0 single points without and with spin–orbit coupling, in the DFT code (2 atoms): 3 s on 4 vCPUs (AMD EPYC).", "CCSD(T) in a triple-zeta basis, and MP2 in a quadruple-zeta one, in the DFT code (1 atoms): 4 s on 4 vCPUs (AMD EPYC).", "PBE0-D3(BJ) single points of the two unrelaxed fragments, in the DFT code (17 atoms): 41 s on 8 vCPUs (AMD EPYC)."]}